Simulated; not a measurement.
{"formula": "Mo5Pt3", "space_group": "Cmmm", "property": "electric field gradients and quadrupole couplings", "method": {"name": "r²SCAN", "program": "dft", "known_error": "These runs use's own PAW data, which differ from the ground state's."}, "notes": ["The gradients are for atoms at rest. Vzz is the tensor's principal value of largest size. A coupling is the size of eQVzz/h, for the isotope's tabulated quadrupole moment Q (Stone, IAEA, INDC(NDS)-0833, 2021). A site's number counts its element's sites in the structure's order.", "Spin–orbit coupling is left out, which can move the gradients at and beside Pt. In our tests it moved some heavy elements' by next to nothing, and Bi's in Bi₂Se₃ by over half."], "caution": "Some of these results are doubtful; see the notes after them.", "structure": {"cell": {"a": 7.819, "b": 8.036, "c": 3.889}, "sites": [["Mo", "2a", 0, 0, 0], ["Mo", "4e", 0.25, 0.25, 0], ["Mo", "4j", 0, 0.2491, 0.5], ["Pt", "2b", 0.5, 0, 0], ["Pt", "4h", 0.2539, 0, 0.5]], "relaxed_in": "r²SCAN", "starting_structure": "a calculated one from the Alexandria database"}, "values": {"sites": {"Mo1": {"Vzz_1e21_V_per_m2": -2.58, "asymmetry": 0.96, "isotope": "95Mo", "quadrupole_coupling_size_MHz": 1.37, "highest_NQR_line_MHz": 0.365}, "Mo2": {"Vzz_1e21_V_per_m2": 2.5, "asymmetry": 0.46, "isotope": "95Mo", "quadrupole_coupling_size_MHz": 1.33, "highest_NQR_line_MHz": 0.385}, "Mo3": {"Vzz_1e21_V_per_m2": 1.28, "asymmetry": 0.79, "isotope": "95Mo", "quadrupole_coupling_size_MHz": 0.679, "highest_NQR_line_MHz": 0.186}, "Pt1": {"Vzz_1e21_V_per_m2": -5.1, "asymmetry": 0.03, "Vzz_axis": "along b"}, "Pt2": {"Vzz_1e21_V_per_m2": -4.2, "asymmetry": 0.45, "Vzz_axis": "along b"}}}, "ground_state": {"method": "r²SCAN", "program": "dft", "energy_above_hull_meV_per_atom": 63, "magnetic_order": "none"}, "notes_on_the_results": {"notes": ["By Löwdin's projections in the DFT code, Pt1's d orbitals hold 8.82 electrons, and dxy + dx²−y² − (dxz + dyz)/2 − dz² is +0.01, with z along the axis of Vzz; Pt2's d orbitals hold 8.80 electrons, and dxy + dx²−y² − (dxz + dyz)/2 − dz² is +0.01, with z along the axis of Vzz. These counts move charge from anions to cations, so they compare only between sites with like neighbours, and to about 0.03 electron. A positive imbalance makes Vzz more positive, but uneven p orbitals, which aren't counted, often outweigh it.", "The gradient at Pt1 and Pt2 is what is left of large parts that cancel.", "At Mo1, Mo2 and Mo3, a coarser mesh of k-points may change the gradient by up to a quarter, or by 0.04 × 10²¹ V/m² where it is small.", "We haven't compared a gradient at Pt1 and Pt2 with measurement, so the known error doesn't cover it.", "Where the asymmetry is near 1, Vzz's sign and axis say little."]}, "run_times": {"this_property": ["r²SCAN single point with electric field gradients (8 atoms, 3,328 k-points): 66 s on 4 vCPUs (Intel Xeon).", "r²SCAN single point with electric field gradients on a coarser k-mesh as a check (8 atoms, 1,584 k-points): 34 s on 4 vCPUs (Intel Xeon).", "r²SCAN single point (8 atoms, 792 k-points): 32 s on 4 vCPUs (AMD EPYC).", "Together these used 8.8 vCPU-minutes."]}}